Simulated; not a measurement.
{"formula": "Ca2AuP", "space_group": "Fm-3m", "property": "refractive index and optical absorption", "method": {"name": "r²SCAN by independent particles, moved to HSE06's gap, without excitons, local fields, phonons or spin–orbit coupling", "program": "dft", "known_error": "In our test on PbTe, whose gap spin–orbit coupling nearly closes, this method falsely made it a solar cell of 28% efficiency."}, "notes": ["If p, d or f levels of Au form a band edge, spin–orbit coupling mixes them, which can brighten a weak or forbidden transition, though not one that parity forbids.", "The remaining notes are on the crystal's structure and ground state.", "With spin–orbit coupling a gap in r²SCAN is usually too narrow, so it needn't be nearer the real one than the gap without."], "caution": "Some of these results are doubtful; see the notes after them.", "structure": {"cell": {"a": 7.125}, "sites": [["Ca", "8c", 0.25, 0.25, 0.25], ["Au", "4a", 0, 0, 0], ["P", "4b", 0.5, 0.5, 0.5]], "relaxed_in": "r²SCAN", "starting_structure": "a calculated one from the Alexandria database"}, "values": {"refractive_index_at_long_wavelengths": 5.18, "electronic_permittivity": 26.8, "refractive_index_at_589_nm": 3.86, "abbe_number": null, "onset_of_direct_absorption_at_1_per_μm_eV": 0.66, "onset_above_band_gap_eV": 0.04, "onset_of_direct_absorption_at_10_per_μm_eV": 0.91, "direct_absorption_at_589_nm_per_μm": 39, "efficiency_of_an_ideal_solar_cell_0.5_μm_thick_by_direct_absorption_percent": 19.9}, "ground_state": {"method": "r²SCAN", "program": "dft", "energy_above_hull_meV_per_atom": 89, "magnetic_order": "none"}, "notes_on_the_results": {"notes": ["Spin–orbit coupling takes much of HSE06's gap, so this spectrum, which lacks it, may be far from the real one.", "Every transition is moved down by 0.11 eV, which makes the least direct gap 0.62 eV, as in HSE06. That is also its band gap.", "The transition across r²SCAN's least direct gap, at L, is weak: its Kane energy 2|p|²/m is 0.15 eV, as a mean over polarisations. The first transition at that point whose mean Kane energy is 1 eV or more lies 0.03 eV higher.", "Up to 8 eV, the mean ε₂, smoothed by 0.1 eV, has peaks of 56 at 1.2 eV, 19 at 2.4 eV and 8.7 at 6.3 eV.", "Light of 589 nm lies above the direct gap, so the index there is the real part of a complex one, which we haven't tested and which can change fast with the wavelength. The index rises by 0.1110 from 656 to 486 nm, for an Abbe number of 26.3, which doesn't count, since the crystal absorbs at or near those wavelengths.", "Sunlight (AM1.5G) offers 61.4 mA/cm² above the band gap of 0.62 eV, of which a film 500 nm thick on a mirror, with no reflection at its front, absorbs 61.0. With only the radiative loss of a perfect absorber with that gap, a film's efficiency would be 19.9%.", "Spin–orbit coupling, which is left out, narrows the least direct gap by 0.29 eV, and may move the onsets by as much. A solar cell's efficiency could be far from this one.", "The onsets share the error of HSE06's gap. In our tests on 27 semiconductors to which it gave under 1 eV, HSE06 missed the measured gap by 0.2 eV on average.", "The remaining notes are on the crystal's structure and ground state.", "Another structure of this formula, one from Alexandria in space group P2_1/m, lies 68 meV per atom below the crystal.", "At its size, the gap in r²SCAN is typically 20 to 40% too narrow, by our tests, and can be under half the real one."]}, "run_times": {"this_property": ["HSE06 single point with band energies (4 atoms, 6×6×6 k-mesh, bands at 2 k-points): 12 s on 16 vCPUs (AMD EPYC).", "r²SCAN single point with independent-particle optics (4 atoms, 6×6×6 k-mesh, 50 bands, k·p interpolation between the k-points): 8 s on 4 vCPUs (AMD EPYC).", "r²SCAN single point with independent-particle optics (4 atoms, 6×6×6 k-mesh, 1 k-point for the optics, 17 empty bands): 3 s on 4 vCPUs (AMD EPYC).", "Together these used 3.9 vCPU-minutes."]}}